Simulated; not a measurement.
{"formula": "Hf4Fe3Cu", "space_group": "P4/mmm", "property": "magnetic ground state among collinear orders", "method": {"name": "r²SCAN", "program": "dft", "known_error": "On metals of V to Ni other than oxides and halides in our tests, it told rightly whether a magnet has a net moment or is an antiferromagnet in 82 of 96, made strong magnets' net moments 14% too large on average, and gave moments to 13 of 22 that have no magnetic order. Its competing phases and elements may have used any of our builds. Put on one zero, their energies agreed within 0.13 meV per atom in nine of ten, but about one magnetic run in fifty ended in another state."}, "notes": ["The moments are spins alone, and a site's is that within a sphere whose radius is about 0.4 of its atom's shortest bond.", "A label such as Hf2 counts that element's sites, in the structure's order.", "The values with spin–orbit coupling rest on a further run, with no atom moved and the spins started along c. All the others leave it out.", "Moments that are too large can reverse the polarisation's sign, as they do in iron.", "r²SCAN puts the magnetic metals Cr, Fe and Co too low in energy beside many of their compounds, so one that has been made can seem unstable, most of all where that element is among its competing phases.", "In our tests r²SCAN made most magnetic metals' net moments too large, a few by over half. A weak moment can be several times too large, and even a large one may not be real."], "caution": "Some of these results are doubtful; see the notes after them.", "values": {"magnetic_order": "ferrimagnetic", "kind_of_order_is_decided_in_this_method": false, "net_moment_μB_per_formula_unit": 0.52, "magnetisation_T": 0.047, "site_moments_μB": {"Hf2": -0.2, "Fe1": -1.16, "Fe2": 1.31}, "spin_polarisation_at_fermi_level_percent": -9, "with_spin_orbit": {"sizes_of_spin_moments_μB": {"Hf": {"from": 0.02, "to": 0.18}, "Fe": {"from": 1.1, "to": 1.37}}, "net_spin_moment_μB_per_formula_unit": 0.83}, "without_it_on_the_same_k_points": {"sizes_of_spin_moments_μB": {"Hf": {"from": 0.01, "to": 0.19}, "Fe": {"from": 1.12, "to": 1.36}}, "net_spin_moment_μB_per_formula_unit": 0.76}, "list_of_orders": [{"order": "the ground state's order (spins opposed in all of the Fe1–Fe2 pairs at 3.14 Å, none of the Fe1–Fe1 pairs at 3.17 Å and none of the Fe2–Fe2 pairs at 6.36 Å)", "energy_meV_per_magnetic_atom": 0}, {"order": "spins opposed in all of the Fe1–Fe2 pairs at 3.14 Å, none of the Fe1–Fe1 pairs at 3.17 Å and all of the Fe2–Fe2 pairs at 6.36 Å", "energy_meV_per_magnetic_atom": 4.9}, {"order": "spins opposed in half of the Fe1–Fe2 pairs at 3.14 Å, none of the Fe1–Fe1 pairs at 3.17 Å and all of the Fe2–Fe2 pairs at 6.36 Å", "energy_meV_per_magnetic_atom": 12.5}]}, "structure": {"cell": {"a": 3.167, "c": 12.668}, "sites": [["Hf", "2g", 0, 0, 0.1223], ["Hf", "2g", 0, 0, 0.3668], ["Fe", "1c", 0.5, 0.5, 0], ["Fe", "2h", 0.5, 0.5, 0.2484], ["Cu", "1d", 0.5, 0.5, 0.5]], "relaxed_in": "r²SCAN", "starting_structure": "a calculated one from the Alexandria database"}, "ground_state": {"method": "r²SCAN", "program": "dft", "energy_above_hull_meV_per_atom": 71}, "notes_on_the_results": {"notes": ["By their coarse meshes of k-points, the list's energies can be several meV off.", "The polarisation is averaged over about 0.1 eV, and is negative since it favours the minority spin.", "The magnetic order is undecided, since the lowest states are too close to rank with confidence. One of them has opposed spins and no net moment, and the values are for another. Spins are opposed in all of the Fe1–Fe2 pairs at 3.15 Å and in none of the Fe1–Fe1 pairs at 3.17 Å.", "This is the lowest state found from 19 collinear starts. The list's distances and energies, per Fe, are from rougher runs with fewer k-points, on the structure relaxed from parallel spins. Some spins of a parallel start turned over by themselves, so there is no relaxed parallel state to compare with. The list leaves out further states, from +14.3 up."]}}